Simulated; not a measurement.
{"molecule": "Si(NEt2)(OMe)2", "what": "The cross section and rate for the ionisation of (diethylamido)dimethoxosilicon by electrons, with its polarisability, in the gas", "formula": "C6H16NO2Si", "ligands": {"NEt2": "diethylamido", "OMe": "methoxo"}, "about": "Each species is calculated as one molecule in vacuum, in its lowest form found. Molecules are chosen to fill series, and some have never been made.", "series": ["The ions of Si(OMe)2X, in the gas", "The ions of Si(NEt2)X2, in the gas", "The ions of Si(NEt2)(OMe)ₙ, in the gas"], "method": {"structure": "The lowest form found of the neutral, a doublet, from starts that the learned potential OrbMol-v2 proposed. It was relaxed in ωB97X-D3(BJ), in PySCF.", "cross_section": "The binary-encounter-Bethe (BEB) model of Kim and Rudd (Phys. Rev. A 50, 3954), a formula with no fitted constant, on the binding and kinetic energies of Hartree–Fock orbitals from PySCF 2.15.1. Those are in def2-TZVP. The level with the largest share (95%) of the orbital that ωB97X-D3(BJ)'s ion lacks is moved to ωB97M-V's vertical ionisation energy, as is any that lies above that, and the others keep Hartree–Fock's energies, which are often too deep. The rates depend strongly on those levels, so they're rougher than the peak. It's the total over all the ions that a collision gives, but leaves out excitation followed by autoionisation. Orbitals of like energies are listed together. Atoms beyond Ne have that basis uncontracted, and SBKJC core potentials, after Huo and Kim (Chem. Phys. Lett. 319, 576). Ionisation from those cores is left out.", "on_G₀W₀'s_levels": "The same sum, on ωB97X-D3(BJ)'s orbitals in that basis, with their binding energies from PySCF's G₀W₀ (density-fitted, by analytic continuation), and with no level moved. Each estimates a band of the photoelectron spectrum, without spin–orbit coupling, though beyond about 20 eV a real band often breaks up into satellites. Levels that DFT puts deeper than 40 eV only keep DFT's energies, and are marked so. A level's make-up is Löwdin's, in the free atoms' orbitals. Each spin has levels of its own, which only roughly stand for the ion's multiplets.", "dipole_and_polarisability": "ωB97M-V without its VV10 term, in PySCF, with all electrons in x2c-TZVPPall and diffuse functions. The polarisability is the electronic part alone, from the dipole in small static fields."}, "checks_against_measurements": ["On 13 measured peak cross sections of main-group molecules (etchants, CO2 and halides of Si, Ga, Ge and Sn), BEB on Hartree–Fock's levels is off by a mean of 1.54 Å² (20.6%), and it misses the limits that were set beforehand (20% in values, 50% in their differences, and 85% of those with the right sign). Its mean signed error is -9.8%, and its largest is 3.71 Å². Its differences between related molecules are 38% off, and 10 of the 11 that are clearly not zero have the right sign. On those 13, BEB on G₀W₀'s levels is off by 22.7%, and misses the limits too. On 7 more (alcohols, oxides of nitrogen and C2H2), which are too few to judge, the two are off by 12.5% and 20.6%, or 16.1% and 19.5% with a rough value for SiMe4.", "The rates, and the cross sections away from the peak, aren't checked.", "On 240 measured photoelectron bands up to 20 eV, of 50 small closed-shell molecules with no metal (matched in order), G₀W₀ is off by a mean of 0.24 eV (1.6%) and at most 1.0 eV, which passes the limit of 3% that was set beforehand. On 58 measured first bands of closed shells, many with heavy atoms, G₀W₀ is off by a mean of 0.15 eV (1.3%) and at most 0.5 eV, which passes the limit of 3% that was set beforehand. Radicals' aren't checked.", "On 16 measured polarisabilities (of hydrides, halides, three metallocenes and OsO4), ωB97M-V is off by a mean of 0.31 Å³ (3.6%), which passes the limit of 6% that was set beforehand, as do its trends. It had no case like this one, so this counts as unchecked."], "vertical_ionisation_energy_eV": {"ωB97M-V": 6.95, "PBE0-D3(BJ)": 7.03, "r²SCAN-D4": 6.96, "B2GP-PLYP-D3(BJ)": 6.93}, "Hartree–Fock_orbitals_[binding_eV,kinetic_eV,electrons]": [[8.4, 33.6, 1, "moved to the ionisation energy"], [9.5, 42.6, 1], [10.4, 39.9, 1], [12.2, 52.0, 3], [12.4, 49.5, 1], [12.6, 37.8, 2], [12.8, 44.5, 1], [13.1, 32.9, 2], [13.1, 43.1, 1], [13.5, 41.2, 2], [13.8, 30.1, 2], [13.9, 33.5, 2], [14.3, 31.3, 2], [15.2, 34.3, 2], [15.6, 29.9, 3], [15.8, 29.6, 1], [16.5, 38.4, 5], [16.7, 38.4, 1], [17.1, 33.1, 3], [17.5, 31.4, 1], [17.7, 40.8, 2], [18.1, 31.7, 2], [19.3, 37.9, 2], [21.6, 35.7, 2], [23.2, 35.1, 2], [25.1, 41.1, 4], [26.2, 37.8, 2], [27.8, 36.3, 2], [32.5, 45.6, 2], [36.4, 69.3, 3], [36.9, 67.0, 1], [306.0, 436.0, 12], [422.6, 601.8, 2], [559.0, 794.4, 4]], "BEB_cross_section_Å²": {"8 eV": 0.161, "10 eV": 0.492, "12 eV": 0.958, "15 eV": 2.59, "20 eV": 7.26, "30 eV": 15.0, "50 eV": 21.9, "70 eV": 23.6, "100 eV": 23.4, "200 eV": 18.9, "500 eV": 11.2, "1000 eV": 6.83}, "its_peak": {"eV": 79, "Å²": 23.8}, "BEB_rate_coefficient_for_Maxwellian_electrons_m³_per_s": {"kT = 2 eV": {"value": 7.1e-16, "with_the_methods'_highest_and_lowest_ionisation_energies": [6.8e-16, 7.1e-16]}, "kT = 3 eV": {"value": 4.5e-15, "with_the_methods'_highest_and_lowest_ionisation_energies": [4.4e-15, 4.5e-15]}, "kT = 5 eV": {"value": 2.8e-14, "with_the_methods'_highest_and_lowest_ionisation_energies": [2.7e-14, 2.8e-14]}, "kT = 10 eV": {"value": 1.5e-13, "with_the_methods'_highest_and_lowest_ionisation_energies": [1.5e-13, 1.5e-13]}}, "on_G₀W₀'s_levels": {"G₀W₀_levels_[binding_eV,kinetic_eV,electrons,make-up]": [[7.4, 34.6, 1, "30% Si 3p, 23% N 2p"], [8.6, 44.1, 1, "63% N 2p"], [9.2, 43.2, 1, "48% N 2p"], [10.7, 57.7, 2, "74% O 2p"], [11.1, 54.5, 2, "66% O 2p"], [11.5, 47.1, 1, "48% O 2p, 21% H 1s"], [11.8, 41.0, 1, "30% H 1s, 29% C 2p"], [11.9, 41.9, 2, "33% O 2p, 27% H 1s"], [12.3, 40.5, 1, "32% C 2p, 31% H 1s"], [12.4, 33.3, 2, "46% C 2p, 41% H 1s"], [12.5, 41.2, 1, "31% O 2p, 30% C 2p"], [13.1, 32.3, 4, "62% C 2p, 30% H 1s"], [13.5, 32.3, 2, "48% C 2p, 32% H 1s"], [14.0, 35.2, 2, "62% C 2p, 20% N 2p"], [14.6, 30.9, 4, "56% C 2p, 26% H 1s"], [15.3, 36.4, 6, "46% C 2p, 26% O 2p"], [15.8, 34.2, 3, "45% C 2p, 25% O 2p"], [16.1, 35.8, 2, "43% C 2p, 24% O 2p"], [16.4, 37.6, 1, "40% C 2p, 26% O 2p"], [16.6, 32.0, 2, "43% C 2p, 21% O 2p"], [17.6, 37.0, 2, "32% C 2p, 23% O 2p"], [19.4, 36.5, 2, "28% H 1s, 23% C 2s"], [20.8, 36.2, 2, "36% C 2s, 31% H 1s"], [22.4, 42.7, 4, "38% C 2s, 30% H 1s"], [23.0, 38.7, 2, "42% C 2s, 26% H 1s"], [24.3, 37.4, 2, "58% C 2s, 25% H 1s"], [27.7, 46.4, 2, "42% N 2s, 28% C 2s"], [30.8, 69.3, 3, "65% O 2s"], [31.3, 66.5, 1, "64% O 2s"], [280.1, 435.5, 12, "99% C 1s", "DFT's"], [391.7, 601.3, 2, "100% N 1s", "DFT's"], [522.7, 793.8, 4, "100% O 1s", "DFT's"]], "BEB_cross_section_Å²": {"8 eV": 0.0745, "10 eV": 0.494, "12 eV": 1.21, "15 eV": 3.62, "20 eV": 9.39, "30 eV": 18.1, "50 eV": 25.4, "70 eV": 27.0, "100 eV": 26.4, "200 eV": 21.1, "500 eV": 12.4, "1000 eV": 7.55}, "its_peak": {"eV": 76, "Å²": 27.1}, "BEB_rate_coefficient_for_Maxwellian_electrons_m³_per_s": {"kT = 2 eV": 8e-16, "kT = 3 eV": 5.6e-15, "kT = 5 eV": 3.5e-14, "kT = 10 eV": 1.8e-13}, "agreement": "Its first level, at 7.41 eV, is 7% above ωB97M-V's vertical ionisation energy. Its peak is 14% above that on Hartree–Fock's levels, and its rate at kT = 3 eV is 25% above theirs."}, "in_ωB97M-V": {"dipole_moment_D": 1.2, "mean_polarisability_Å³": 18.2}, "atoms_in_ωB97X-D3(BJ)_Å": "Si 0.000 0.000 0.000; C 3.540 0.642 0.892; C 2.769 0.097 -0.308; N 1.582 -0.655 0.097; C 1.786 -2.072 0.384; C 1.921 -2.946 -0.863; H 2.905 1.338 1.461; H 3.852 -0.169 1.568; H 4.446 1.181 0.569; H 2.461 0.933 -0.953; H 3.421 -0.546 -0.923; H 2.684 -2.179 1.020; H 0.937 -2.429 0.988; H 1.000 -2.898 -1.465; H 2.758 -2.617 -1.498; H 2.101 -3.998 -0.587; C -0.827 2.578 0.025; O 0.229 1.636 0.127; H -1.622 2.377 0.763; H -1.277 2.572 -0.983; H -0.414 3.580 0.218; C -0.575 -0.377 2.598; O -0.930 -0.583 1.235; H -0.564 0.697 2.849; H -1.319 -0.882 3.232; H 0.424 -0.792 2.818", "run_times": ["ωB97X-D3(BJ) relaxations of a neutral species, with its vibrations, and its single points in four functionals and with spin–orbit coupling, and its ions at that structure, its Hartree–Fock orbitals and its dipole in small fields, in PySCF (26 atoms): 1,633 s on 16 vCPUs (AMD EPYC).", "ωB97X-D3(BJ) single points of a neutral and its cation, with the neutral's Hartree–Fock orbitals and G0W0 levels, in PySCF (26 atoms): 314 s on 16 vCPUs (AMD EPYC)."]}